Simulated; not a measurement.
{"what": "Modifying a surface, as before an etch: added H, on bare Mo(211)", "coverage": "8 H atoms in the cell, which is 8.3 per nm², or 1 for each (1×1) cell of the unreconstructed face", "series": "The coverage changes, through 1, 2, 4, 6, 8, 12, 16 and 24 in the cell.", "method": "Plane-wave PAW DFT in our DFT code, with a smooth cutoff centred on 570 eV, a shifted 3×4 mesh, a dipole correction, and Gaussian smearing of 0.2 eV, extrapolated to zero. Slabs and gases were relaxed in r²SCAN+rVV10. RPBE and rev-vdW-DF2 are single points on the r²SCAN+rVV10 structures and lattice, and of those only rev-vdW-DF2 has dispersion. The cell keeps the untreated lattice, so a modified layer can be strained. Energies have no zero-point, thermal or spin–orbit terms, and none is a barrier. Each slab's energy had a search for lower electronic states, spin-polarised ones included. Each gas is the lowest of a few shapes, in each functional's own lowest spin, which needn't be the measured ground state.", "starting_surface": "Mo₆₄, over 96.8 Å². The slab was cut from the bulk crystal, with 8 atomic layers. The lowest 3 are held at the bulk's places.", "search": "Basin hopping with short anneals, on the learned potentials PET-MAD-XS and PET-MAD-S (1.6), which have no spin, tried 13,464 structures, with the added atoms on the surface, in its bonds and beneath it. The lowest structures with other added elements were also tried here, first on a learned potential. The surface's own atoms could move, but none was added or lost. A structure didn't count if a molecule had come off (but for a hydride that hydrogen bonds hold), if two like added atoms had bonded, if one lay among the held atoms, or if it stood over 6 Å above the starting top. DFT calculated 8 of them and relaxed 6, with PET-MAD-S choosing the optimiser's steps. 8 others went uncalculated, for want of time. The lowest in this cell needn't be the real surface's form, nor one that it can reach.", "known_errors": "This kind's check against measurements passed for structures, and missed for energies and levels. In r²SCAN+rVV10, 25 bond lengths of adatoms on metals, Si and Ge were off by a mean 1.3% (0.03 Å), and the commonest site was right in all 30 layers, though for I on Ni(100) the lowest structure was a rebuilt one, and not the measured overlayer. It overbound H, O, Cl and I on metals by a mean 12% of the bond to the free atom (0.41 eV in 14 cases, against a mark of 8%), and by 28% in the four with a halogen. On those 14, rev-vdW-DF2 erred by 12% and RPBE by 5%. They take the lowest calculated coverage, which can be below the measured one. In r²SCAN+rVV10, eight changes of a work function, ionisation energy or electron affinity were off by a mean 38% (0.51 eV, against a mark of 25%), and 11 of 12 measured signs were right. The largest error was 87% (2.6 eV), for O on diamond, where the search found a rebuilt layer that the real surface needn't have. Against nine measured enthalpies of reactions among main-group gases, the bare electronic energies were off by a mean 2% (0.16 eV) in r²SCAN+rVV10, 8% in RPBE, 5% in rev-vdW-DF2 and 2% in HSE06. Against four of tungsten's fluorides, which also lack spin–orbit coupling, r²SCAN+rVV10 overbound by a mean 7% (0.9 eV). Removal energies haven't been checked against measurements, and aren't etch rates. They can jump by several eV between coverages, with how well the hole heals. Of about 1,600 whose remaining atoms another calculation also reached, a fifth were over 10% lower with the rest in its lowest known form. RPBE's removal energies can be far below the others'. In one test each on Si, TiN and HfO₂, relaxing the slabs in RPBE at its own volume raised them by 1, 5 and 19% (up to 0.65 eV), which closed under a fifth of that difference. A second search, twice as hard and from another seed, ended over 0.05 eV a cell above or below the first in 3 of 78 plain overlayers, and in 33 of 76 rebuilt layers. Those 33 differed by a median 3% of the mean reaction energy (0.04 eV), and four by over 10%. On the same structures and one k-point, VASP differed from our DFT code by a mean 0.7% in both 173 reaction energies (0.01 eV) and 100 removal energies (0.03 eV).", "doubts": ["Some of these results are doubtful; see the notes after them."], "lowest_structure_in_r²SCAN+rVV10": "The added atoms lie on the surface, and break none of its back bonds.", "reaction_energies_eV (negative is downhill)": [{"reaction": "1/2 H₂(g) → H(surface)", "mean_from_the_starting_surface": {"r²SCAN+rVV10": -0.88, "RPBE": -0.67, "rev-vdW-DF2": -0.76}, "methods_on_its_sign": "they agree", "mean_from_6_to_8_in_the_cell": {"r²SCAN+rVV10": -0.84, "RPBE": -0.62, "rev-vdW-DF2": -0.72}}, {"reaction": "H(g) → H(surface)", "mean_from_the_starting_surface": {"r²SCAN+rVV10": -3.21, "RPBE": -2.95, "rev-vdW-DF2": -3.19}, "methods_on_its_sign": "they agree"}], "taking_off_an_atom": {"about": "The energy to take one atom of the surface into the gas, alone or with ligands from within 5 Å. PET-MAD-S ranked up to 12 unlike atoms that have enough within that reach, mostly with only their own and the nearest others, and DFT relaxed what the easiest of those left behind. That had no further search, so each value is an upper bound on its reaction's energy in this cell. A lone atom was taken from a modified site. Bonds and moves are net changes, since a like atom can drop into the hole. Only these products were tried.", "from_this_surface": [{"leaves_as": "Mo(g)", "its_unpaired_electrons_in_r²SCAN+rVV10": 6, "energy_eV": {"r²SCAN+rVV10": 7.55, "RPBE": 7.06, "rev-vdW-DF2": 8.16}, "methods_on_the_sign": "they agree", "bonds_cut": {"Mo–Mo": 5, "Mo–H": 2}, "net_bonds_gained_by_the_rest": {"Mo–H": 2}, "atoms_tried": 1, "largest_move_of_the_rest_Å": 1.73, "doubts": ["Some of these results are doubtful; see the notes after them."], "notes_on_the_results": {"doubts": ["It's magnetic in r²SCAN+rVV10 (1.5 μB over all atoms) but hardly or not at all in RPBE, so that may be r²SCAN's known excess of magnetism."]}}], "from_the_starting_surface": [{"leaves_as": "Mo(g)", "its_unpaired_electrons_in_r²SCAN+rVV10": 6, "energy_eV": {"r²SCAN+rVV10": 7.0, "RPBE": 6.47, "rev-vdW-DF2": 7.65}, "methods_on_the_sign": "they agree", "bonds_cut": {"Mo–Mo": 5}, "atoms_tried": 3, "largest_move_of_the_rest_Å": 0.06, "doubts": ["Some of these results are doubtful; see the notes after them."], "notes_on_the_results": {"doubts": ["It's magnetic in r²SCAN+rVV10 (1.6 μB over all atoms) but hardly or not at all in RPBE, so that may be r²SCAN's known excess of magnetism.", "In r²SCAN+rVV10 the program warned of: unconfirmed state.", "In RPBE the program warned of: unconfirmed state.", "In rev-vdW-DF2 the program warned of: unconfirmed state."]}}]}, "the_modified_layer": {"about": "All in r²SCAN+rVV10, as means over each group. For the surface's own atoms, two numbers are the values before and after the modification. Bonds are judged by distance. A back bond joins two of the starting surface's atoms, other than H and terminal groups, and counts as broken once it's 25% longer or another atom has gone into it. ICOHP (more negative for a stronger covalent bond, and not a bond energy) and the bond order ICOBI come from our DFT code's own, still provisional projection, and compare only between bonds of the same elements. Bader's charges are left out where their basins are in doubt. Löwdin's depend on the projection, and show only trends.", "added_atoms": [{"atoms": "8 H, bonded to 2 Mo", "height_over_those_Å": 1.3, "Bader_charge_e": -0.47, "Löwdin_charge_e": -0.25, "H–Mo": {"length_Å": 1.885, "ICOHP_eV": -2.15, "ICOBI": 0.34}}], "lowest_and_highest_added_atom_over_the_starting_top_Å": [1.38, 1.38], "mean_distance_to_the_nearest_like_added_atom_Å": {"H": 2.72}, "the_surface's_atoms": [{"atoms": "8 Mo, bonded to 2 H of the added atoms", "rise_Å": 0.08, "Bader_charge_e": [-0.16, 0.33], "change_of_Löwdin_charge_e": 0.24, "back_bonds_an_atom": {"before": 5.0, "kept": 5.0}, "kept_back_bonds": {"to": "Mo", "length_Å": [2.644, 2.679], "ICOHP_eV": [-2.58, -2.26], "ICOBI": [0.743, 0.645]}}], "broken_back_bonds_in_the_cell": 0, "the_cell's_net_and_summed_absolute_moments_μB": {"before": [0.0, 1.5], "after": [-1.27, 1.4], "note": "1.4 of that last sum lies on the held atoms at the slab's back, and not in the modified layer."}}, "levels_eV": {"work_function_before_and_after": {"r²SCAN+rVV10": [4.2, 5.27], "RPBE": [3.93, 5.03], "rev-vdW-DF2": [4.35, 5.35]}, "its_change": {"r²SCAN+rVV10": 1.07, "RPBE": 1.1, "rev-vdW-DF2": 1.0}}, "other_structures": {"others_that_r²SCAN+rVV10_relaxed_to_within_0.01_to_0.2_eV_a_cell": 2, "some_with_other_sites_or_bonds (which needn't be the next lowest)": [{"r²SCAN+rVV10_energy_above_this_one_eV_a_cell": 1.62, "added_atoms": "4 H bonded to 3 Mo; 3 H bonded to 2 Mo; 1 H bonded to 4 Mo, with at least one of those over 0.6 Å above it. Broken bonds of the surface's own: 0."}]}, "structure": {"about": "Relaxed in r²SCAN+rVV10, in Cartesian Å, and without its 32 deepest atoms.", "cell": [[10.891, 0.0, 0.0], [0.0, 8.893, 0.0], [0.0, 0.0, 28.0]], "added": ["H 4.95 4.45 12.16", "H 2.22 8.89 12.16", "H 10.39 0.00 12.16", "H 7.67 4.45 12.16", "H 7.67 8.89 12.16", "H 10.39 4.45 12.16", "H 4.95 0.00 12.16", "H 2.22 4.45 12.16"], "others": ["Mo 3.58 0.00 10.86", "Mo 3.58 4.45 10.86", "Mo 6.30 0.00 10.86", "Mo 6.30 4.45 10.86", "Mo 9.03 0.00 10.86", "Mo 9.03 4.45 10.86", "Mo 0.86 0.00 10.86", "Mo 0.86 4.45 10.86", "Mo 4.51 6.67 9.71", "Mo 7.23 6.67 9.71", "Mo 9.96 2.22 9.71", "Mo 1.79 2.22 9.71", "Mo 4.51 2.22 9.71", "Mo 7.23 2.22 9.71", "Mo 9.96 6.67 9.71", "Mo 1.79 6.67 9.71", "Mo 5.48 4.45 8.38", "Mo 5.48 8.89 8.38", "Mo 8.20 4.45 8.38", "Mo 8.20 8.89 8.38", "Mo 0.03 4.45 8.38", "Mo 0.03 8.89 8.38", "Mo 2.75 4.45 8.38", "Mo 2.75 8.89 8.38", "Mo 6.36 2.22 7.16", "Mo 6.36 6.67 7.16", "Mo 9.08 2.22 7.16", "Mo 9.08 6.67 7.16", "Mo 0.92 2.22 7.16", "Mo 0.92 6.67 7.16", "Mo 3.64 2.22 7.16", "Mo 3.64 6.67 7.16"]}, "notes_on_the_results": {"doubts": ["It's magnetic in r²SCAN+rVV10 (1.4 μB over all atoms) but hardly or not at all in RPBE, so that may be r²SCAN's known excess of magnetism.", "Of the starting surface: It's magnetic in r²SCAN+rVV10 (1.5 μB over all atoms) but hardly or not at all in RPBE, so that may be r²SCAN's known excess of magnetism."]}, "run_times": ["r²SCAN+rVV10 relaxation of the starting surface in our DFT code, with other functionals' single points (64 atoms): 2,673 s on 32 vCPUs (AMD EPYC).", "r²SCAN+rVV10 relaxations of a gas in our DFT code, with other functionals' single points, 3 runs (1 to 2 atoms): 29 to 924 s each on 8 vCPUs (AMD EPYC).", "relaxations with the treatment undone, on the learned potential PET-MAD-S (1.6): 21 s on 32 vCPUs (AMD EPYC 9755).", "r²SCAN+rVV10 relaxations of the surfaces that products leave behind, in our DFT code, with other functionals' single points, 2 runs (63 to 71 atoms): 2,198 to 3,170 s each on 32 vCPUs (AMD EPYC).", "basin hopping on the learned potentials PET-MAD-XS and PET-MAD-S (1.6), 2 runs (72 atoms): 808 to 1,030 s each on 16 vCPUs (Intel Xeon).", "r²SCAN+rVV10 relaxations of a coverage's candidates in our DFT code, with other functionals' single points (72 atoms): 16,481 s on 32 vCPUs (AMD EPYC).", "relaxations with a learned potential, and not DFT (72 atoms): 1 s on one shared H100."]}